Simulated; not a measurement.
{"formula": "K2HoPuO6", "space_group": "Fm-3m", "property": "refractive index and optical absorption", "method": {"name": "r²SCAN by independent particles, moved to HSE06's gap, without excitons, local fields, phonons or spin–orbit coupling", "program": "our DFT code", "known_error": "We have no test on magnets or with 4f electrons held in the core, and in our tests on 54 other crystals with direct gaps over 1.2 eV, it missed the refractive index measured below the gap by 3% on average."}, "notes": ["Spin–orbit coupling, which is left out, splits a partly filled f shell, and may change the gap and this spectrum markedly.", "The onsets share the error of HSE06's gap. We have no test on such magnets, and in our tests on four magnetic dioxides of actinides HSE06 missed the measured gap by 0.3 eV on average.", "The remaining notes are on the crystal's structure and ground state.", "Ho is calculated as trivalent, with its 4f electrons held in the core, so their moment and levels are left out. Its PAW file is pslibrary's, regenerated with an added f projector that was set by agreement with VASP.", "A partly filled 5f shell has several states in r²SCAN, and a calculation can end in one that is up to 0.1 eV per atom above the lowest, with another gap and another ranking of the magnetic orders.", "r²SCAN puts the filled 5f levels of plutonium too high and the empty ones too low, so the real gap may be much wider than r²SCAN's, as it was by 1.5 to 2 eV in our tests of three dioxides.", "With spin–orbit coupling a gap in r²SCAN is usually too narrow, so it needn't be nearer the real one than the gap without.", "The ground state's values with spin–orbit coupling are our DFT code's without it, plus the changes that VASP finds in r²SCAN, since our DFT code can't add it with our PAW files that hold 4f electrons in the core.", "r²SCAN can choose the wrong magnetic order, or give one to a crystal that really has none."], "caution": "Some of these results are doubtful; see the notes after them.", "structure": {"cell": {"a": 8.457}, "sites": [["K", "8c", 0.25, 0.25, 0.25], ["Ho", "4a", 0, 0, 0], ["Pu", "4b", 0.5, 0.5, 0.5], ["O", "24e", 0.2634, 0, 0]], "relaxed_in": "r²SCAN", "starting_structure": "a calculated one from the Alexandria database"}, "values": {"refractive_index_at_long_wavelengths": 2.14, "electronic_permittivity": 4.57, "refractive_index_at_589_nm": 2.27, "abbe_number": 9.1, "onset_of_direct_absorption_at_1_per_μm_eV": 3.18, "onset_above_band_gap_eV": 0.03, "onset_of_direct_absorption_at_10_per_μm_eV": 3.2, "direct_absorption_at_589_nm_per_μm": 0, "efficiency_of_an_ideal_solar_cell_0.5_μm_thick_by_direct_absorption_percent": 2.9}, "ground_state": {"method": "r²SCAN", "program": "our DFT code", "energy_above_hull_meV_per_atom": 0, "magnetic_order_without_4f_moments": "antiferromagnetic"}, "notes_on_the_results": {"notes": ["Every transition is moved up by 1.05 eV, which makes the least direct gap 3.18 eV, as in HSE06. The band gap in HSE06 is 3.15 eV, and without phonons nothing is absorbed between the two.", "The transition across r²SCAN's least direct gap is weak: its Kane energy 2|p|²/m is 0.05 eV, as a mean over polarisations. Several states lie at each end, and the Kane energy is summed over those at one end. The first transition at that point whose mean Kane energy is 1 eV or more lies 0.31 eV higher. But absorption is strong just above that gap, so the transition across the least direct gap doesn't describe the edge.", "Up to 10 eV, the mean ε₂, smoothed by 0.1 eV, has 6 peaks, of which the lowest in energy and the most prominent are 5.3 at 3.5 eV, 3.3 at 4.5 eV, 7.7 at 6.1 eV and 3.1 at 8.7 eV.", "Sunlight (AM1.5G) offers 1.2 mA/cm² above the band gap of 3.15 eV, of which a film 500 nm thick on a mirror, with no reflection at its front, absorbs 1.1. With only the radiative loss of a perfect absorber with that gap, a film's efficiency would be 2.9%.", "In a magnet one shift for all transitions is crude, and those within an ion's own shell, which colour many such crystals, are missing. Its magnetic order, with its orbitals, has less symmetry than the given structure, and so adds to any difference between polarisations. Domains, or warmth, would average that part out. With Pu, spin–orbit coupling could lower the edge by anything from almost nothing to about 1.2 eV, and no value from this spectrum is corrected for that. If p, d or f levels of Pu form a band edge, spin–orbit coupling mixes them, which can brighten a weak or forbidden transition, though not one that parity forbids. The 4f electrons of Ho are held in the core, so every transition from or to them is missing, and the real crystal can absorb light below these onsets. r²SCAN misplaces the f levels of Pu, so the transitions from or to them are unreliable.", "The order of its spins splits polarisations that the given structure makes alike, so the spread of the onsets is unsure, and the birefringence may owe something to that order.", "The remaining notes are on the crystal's structure and ground state.", "The ground state's moments on plutonium are the spins alone, without the orbital moments that spin–orbit coupling brings. The real moments on plutonium, and their order, may be quite different, or they may vanish.", "The ground state's band edges weren't searched for again with spin–orbit coupling, so its gap with that may be too wide."]}, "run_times": {"this_property": ["Our DFT code, HSE06 single point with band energies, 2 runs (20 atoms, 36 k-points, bands at 5 k-points, spin-polarised): 2.8 to 3.3 min each on 16 vCPUs (AMD EPYC).", "Our DFT code, PBEsol+U single point, 2 runs (20 atoms, 16 k-points, spin-polarised): 4 to 6 s each on 4 vCPUs (AMD EPYC).", "Our DFT code, PBEsol+U search for the lowest filling of the orbitals (20 atoms, 16 k-points, spin-polarised, light settings): 15 s on 4 vCPUs (AMD EPYC).", "Our DFT code, r²SCAN single point with independent-particle optics, 2 runs (20 atoms, 256 k-points, spin-polarised): 56 s (1 k-point for the optics, 64 empty bands) and 9.8 min (98 empty bands, k·p interpolation between the k-points) on 16 vCPUs (Intel Xeon).", "Together these used 4.5 vCPU-hours."]}}